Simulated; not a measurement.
{"formula": "Cd2OS", "space_group": "Cm", "property": "spin–orbit splittings at the band edges", "method": {"name": "r²SCAN with spin–orbit coupling", "program": "dft", "known_error": "In our tests on 11 semiconductors with no atom heavier than tellurium, r²SCAN's split-off energies were typically 5% under the measured ones (in Carrier and Wei, arXiv:cond-mat/0403409), while its gaps are usually too narrow, and its spin splittings have had only one test against measurement (Sakano et al., arXiv:1205.3005)."}, "notes": ["The bands, and so the gap, were made self-consistent with spin–orbit coupling, with no atom moved.", "The remaining notes are on the crystal's structure and ground state.", "The gap of an oxide of Zn, Cd, In or tetravalent Sn in r²SCAN is often half the real one."], "caution": "The crystal's structure or ground state is in some doubt; see the notes after the results.", "structure": {"cell": {"a": 12.881, "b": 3.899, "c": 6.564, "beta": 102.65}, "sites": [["Cd", "2a", 0, 0, 0], ["Cd", "2a", 0.2127, 0, 0.697], ["Cd", "2a", 0.4479, 0, 0.4121], ["Cd", "2a", 0.7349, 0, 0.1439], ["O", "2a", 0.1714, 0, 0.003], ["O", "2a", 0.9079, 0, 0.2484], ["S", "2a", 0.4148, 0, 0.7768], ["S", "2a", 0.6493, 0, 0.4601]], "relaxed_in": "r²SCAN", "starting_structure": "a calculated one from the Alexandria database"}, "values": {"r²SCAN_gap_without_the_coupling_eV": 0.56, "r²SCAN_gap_with_the_coupling_eV": 0.56, "valence_top_at": "Γ", "conduction_bottom_at": "Γ", "valence_spin_splitting_meV": 1, "valence_spin_splitting_coefficient_α_eV_Å": "under 0.05", "conduction_spin_splitting_meV": 0, "conduction_spin_splitting_coefficient_α_eV_Å": "under 0.05"}, "ground_state": {"method": "r²SCAN", "program": "dft", "energy_above_hull_meV_per_atom": 82, "magnetic_order": "none"}, "notes_on_the_results": {"notes": ["Without the coupling, neither edge is a threefold level that lies clear of the other bands, so no split-off energy is given.", "Spins at the valence edge: the band's two branches lie 1.2 meV apart. The edge lies 0.028 Å⁻¹ from Γ, where time reversal makes them meet, and under 1 meV higher than the band there. Near Γ they have no splitting that is linear in k, or one with a coefficient under 0.05 eV Å.", "Spins at the conduction edge: the band's two branches lie within 1 meV of each other. Near Γ they have no splitting that is linear in k, or one with a coefficient under 0.05 eV Å.", "The remaining notes are on the crystal's structure and ground state.", "Another structure of this formula, one from Alexandria in space group I-42d, lies 10 meV per atom below the crystal."]}, "run_times": {"this_property": ["r²SCAN+SOC single point with band energies (8 atoms, 96 k-points, with a search for the band edges over many further k-points): 25 s on 16 vCPUs (AMD EPYC)."]}}